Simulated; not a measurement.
{"formula": "Hf2SnC", "space_group": "P6_3/mmc", "property": "shifts of the vibrations at Γ with pressure", "method": {"name": "harmonic modes at Γ, from force constants by perturbation theory in r²SCAN, in cells with 2% less and more volume, with the shape and atoms relaxed", "program": "The DFT code, with our own scripts for the modes and their slopes", "known_error": "In our only test on a metal, Sb, the slope was nearly twice the measured one, while in 14 insulators without moments, half of 62 measured slopes, all under 10 cm⁻¹ per GPa, were met within 0.4."}, "notes": ["A Grüneisen parameter is −d ln ν/d ln V, and a slope is that times the frequency over the bulk modulus, both at zero pressure and 0 K.", "In our tests, two codes' Grüneisen parameters differed by up to 0.15 for lines above 170 cm⁻¹, and mostly by up to 0.4 for those from 90 to 150, and none under 90 was compared. For a line near 90 cm⁻¹ that pressure softens fast, they were −5.9 and −4.4.", "In our tests on 20 non-magnetic metals in r²SCAN, 1.5 times the k-points along each axis changed the highest line's Grüneisen parameter by 3% or less in 18, and by 10 and 14% in the other two.", "The k-points can move a metal's low modes far: in our tests a denser mesh raised one by half in one metal, and made a large imaginary one real in another.", "The values leave out spin–orbit coupling."], "caution": "Some of these results are doubtful; see the notes after them.", "values": {"highest_mode_slope_cm-1_per_GPa": 4.6, "highest_mode_gruneisen_parameter": 1.16, "least_gruneisen_parameter_of_modes_from_50_cm-1": 0.81, "modes": [{"frequency_cm-1": 53, "symmetry": "E2u", "allowed_in": "neither Raman nor infrared", "gruneisen_parameter": 2.2, "slope_cm-1_per_GPa": 0.8, "kinetic_energy_and_motion": "Hf 97%"}, {"frequency_cm-1": 70, "symmetry": "E2g", "allowed_in": "Raman", "gruneisen_parameter": 2.0, "slope_cm-1_per_GPa": 0.9, "kinetic_energy_and_motion": "Sn 96%"}, {"frequency_cm-1": 84, "symmetry": "E1u", "allowed_in": "infrared", "gruneisen_parameter": 2.3, "slope_cm-1_per_GPa": 1.3, "kinetic_energy_and_motion": "Sn 76%, Hf 24%"}, {"frequency_cm-1": 89, "symmetry": "B2u", "allowed_in": "neither Raman nor infrared", "gruneisen_parameter": 2.1, "slope_cm-1_per_GPa": 1.3, "kinetic_energy_and_motion": "Hf 97%"}, {"frequency_cm-1": 128, "symmetry": "E2g", "allowed_in": "Raman", "gruneisen_parameter": 1.2, "slope_cm-1_per_GPa": 1.0, "kinetic_energy_and_motion": "Hf 96%"}, {"frequency_cm-1": 130, "symmetry": "B1g", "allowed_in": "neither Raman nor infrared", "gruneisen_parameter": 1.1, "slope_cm-1_per_GPa": 0.9, "kinetic_energy_and_motion": "Sn 72%, Hf 28%"}, {"frequency_cm-1": 132, "symmetry": "E1g", "allowed_in": "Raman", "gruneisen_parameter": 1.1, "slope_cm-1_per_GPa": 1.0, "kinetic_energy_and_motion": "Hf 100%"}, {"frequency_cm-1": 178, "symmetry": "A1g", "allowed_in": "Raman", "gruneisen_parameter": 1.34, "slope_cm-1_per_GPa": 1.6, "kinetic_energy_and_motion": "Hf 100%"}, {"frequency_cm-1": 181, "symmetry": "A2u", "allowed_in": "infrared", "gruneisen_parameter": 2.06, "slope_cm-1_per_GPa": 2.5, "kinetic_energy_and_motion": "Sn 76%, Hf 24%"}, {"frequency_cm-1": 202, "symmetry": "B1g", "allowed_in": "neither Raman nor infrared", "gruneisen_parameter": 1.67, "slope_cm-1_per_GPa": 2.3, "kinetic_energy_and_motion": "Hf 72%, Sn 28%"}, {"frequency_cm-1": 503, "symmetry": "B2u", "allowed_in": "neither Raman nor infrared", "gruneisen_parameter": 0.81, "slope_cm-1_per_GPa": 2.8, "kinetic_energy_and_motion": "C 97%; stretches Hf–C"}, {"frequency_cm-1": 523, "symmetry": "A2u", "allowed_in": "infrared", "gruneisen_parameter": 0.99, "slope_cm-1_per_GPa": 3.5, "kinetic_energy_and_motion": "C 97%; stretches Hf–C"}, {"frequency_cm-1": 582, "symmetry": "E1u", "allowed_in": "infrared", "gruneisen_parameter": 1.12, "slope_cm-1_per_GPa": 4.5, "kinetic_energy_and_motion": "C 97%; stretches Hf–C"}, {"frequency_cm-1": 583, "symmetry": "E2u", "allowed_in": "neither Raman nor infrared", "gruneisen_parameter": 1.16, "slope_cm-1_per_GPa": 4.6, "kinetic_energy_and_motion": "C 97%; stretches Hf–C"}], "bulk_modulus_GPa": 147, "percent_change_of_axes_for_1_percent_of_volume": {"a": 0.37, "c": 0.26}}, "measured": ["Measured: bulk modulus 169 GPa (MAX phase).", "Measured: bulk modulus 169 GPa (211 MAX phase, hexagonal, powder, 300 K, high-pressure energy-dispersive XRD in DAC)."], "structure": {"cell": {"a": 3.329, "c": 14.432}, "sites": [["Hf", "4f", "1/3", "2/3", 0.585], ["Sn", "2c", "1/3", "2/3", 0.25], ["C", "2a", 0, 0, 0]], "relaxed_in": "r²SCAN", "starting_structure": "a calculated one from the Materials Project"}, "ground_state": {"method": "r²SCAN", "program": "dft", "energy_above_hull_meV_per_atom": 0, "magnetic_order": "none"}, "notes_on_the_results": {"notes": ["If it's really a metal, free electrons largely hide the infrared lines.", "A separate calculation of its harmonic spectrum, by frozen waves, found no imaginary mode at its own wavevectors."]}, "run_times": {"this_property": ["r²SCAN relaxation in a fixed cell, 3 runs (8 atoms, 900 k-points): from 18 s (1 step) to 41 s (3 steps) on 4 vCPUs (Intel Xeon 6975P-C), summing to 94 s.", "r²SCAN relaxation in a fixed cell, 4 runs (8 atoms, 900 k-points, 2 steps): 8 to 12 s each on 16 vCPUs (AMD EPYC), summing to 41 s.", "r²SCAN DFPT Γ-point phonons with their ground state, 3 runs (8 atoms, 900 k-points): 6.7 to 9.1 min each on 16 vCPUs, summing to 23 min.", "Together these used 6.5 vCPU-hours."]}}